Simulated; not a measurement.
{"material": "amorphous Nb₀.₇Mg₀.₃O₂.₀₅ on monolayer MoS₂", "family": "amorphous insulators on monolayer channels", "design": {"channel": "MoS2", "host": "Nb", "guest": "Mg", "share": 0.3, "nitrogen": 0}, "what": "one periodic stack of amorphous Nb₀.₇Mg₀.₃O₂.₀₅ and monolayer MoS₂, with two interfaces", "formula": "Mg11Mo12Nb26H8O80S24", "method": "A stack is periodic, with one perfect trigonal prismatic sheet of 12 formula units between the two faces of a film of the insulator. The film was melted and quenched alone by the learned potential PET-MAD, with every mass set to 25 u, and four hydrogens on each face, which extra anions balance (two H₂O in an oxide). Restraints kept it within 21 Å, the anions apart, and each hydrogen on an anion near its face. That potential, with D3's dispersion, laid the sheet on the film and set the stack's height. Then r²SCAN+rVV10 relaxed its atoms for up to about eight steps at Γ, and r²SCAN at one other k-point lined up the sheet and the film's middle by the potentials at their atoms. The insulator's edges are medians over 6 cells of the glass alone, which PET-MAD quenched and r²SCAN relaxed. They are from PBE0 with 1/ε∞ of exact exchange, in one snapshot of PET-MAD's zero-point and 300 K vibrations. The sheet is cut from the 2H crystal, as r²SCAN+rVV10 relaxes that. Its edges are the free sheet's in HSE06, each moved as spin–orbit coupling moves r²SCAN's. The code is our DFT code, but for the crystal, the spin–orbit shifts and the glass's ε∞, which are VASP's.", "check_against_measurements": {"summary": "This method failed its check, against 20 barriers for holes by photoemission on MoS₂ and WS₂ of one or more layers. A change of insulator was 1.31 eV off (root mean square), where 0.5 was allowed and predicting no change gives 1.28. The values were 1.0 eV off, and the worst, one each of TiO₂ and ZnO, 2.5 eV. Three changes of channel on silica were 0.95 eV off, against 0.57. Six conduction edges by internal photoemission were from 0.4 eV too low to 1.4 eV too high. These figures are from before hydrogen was tethered to the anions in the melt. The channel's gap, which the barrier for electrons subtracts, is unchecked, as are the density, the permittivity and the bonds.", "properties": {}}, "caveats": ["The barriers rest on the dipoles of the film's faces, which the potential and the assumed amount of hydrogen set, and the standard errors leave that out. The potential feels no long-range field, and nothing keeps a film unpolarised. So a stack's barriers are for the film's middle, between faces whose own can differ by 2 eV. An insulator that is grown on a sheet may meet it quite differently, and its screening of the sheet's gap isn't included.", "A stack has a gap if r²SCAN gives it over 0.3 eV at its one k-point. The others are averaged in, and the mean is unsound if they are the majority.", "By our own rule, a cell is partly crystallised if its cations' strongest Bragg peak is over half a perfect crystal's. Glassy ones have 0.15 to 0.4 of it, and some lie between.", "The hybrid's gaps of these glasses can miss those of real films by about 2 eV either way. Silica's is 9.9 eV against a measured 8.9 (Afanas'ev and Stesmans, 2000).", "The quick quench leaves defects in some films, such as molecules of water, or silicon with under four anions."], "this_stack": {"electron_barrier_ev": 1.765, "hole_barrier_ev": 1.692, "r2scan_gap_at_one_k_point_ev": 2.14}, "mean_of_all_stacks": {"electron_barrier_ev": 1.201, "hole_barrier_ev": 2.256, "percent_with_a_gap": 100.0}, "partly_crystallised": false, "strongest_bragg_peak_of_the_cations": 0.258, "closest_pair_across_without_hydrogen": {"atoms": "S–O", "angstrom": 3.1}, "hydrogens_on_no_anion": 0, "oxygens_with_two_or_more_hydrogens": 2, "quench_ps": 14.4, "structure_from_learned_potential": {"lattice_angstrom": [[11.0, 0.0, 0.0], [-5.5, 9.526, 0.0], [0.0, 0.0, 25.76]], "sites_fractional": [["Mo", 0.1731, 0.6678, 0.0623], ["S", 0.8405, 0.3331, 0.0013], ["S", 0.8398, 0.3349, 0.1221], ["Mo", 0.34, 0.0014, 0.0624], ["S", 0.0079, 0.6693, 0.0016], ["S", 0.0058, 0.6675, 0.1223], ["Mo", 0.1732, 0.1673, 0.0625], ["S", 0.8412, 0.8358, 0.0018], ["S", 0.8399, 0.8345, 0.1226], ["Mo", 0.3396, 0.5006, 0.0624], ["S", 0.0065, 0.1674, 0.0023], ["S", 0.0063, 0.168, 0.1227], ["Mo", 0.5069, 0.835, 0.0625], ["S", 0.173, 0.5007, 0.0022], ["S", 0.1732, 0.5014, 0.1226], ["Mo", 0.506, 0.3332, 0.0614], ["S", 0.1733, 0.0012, 0.0022], ["S", 0.1736, 0.0009, 0.1229], ["Mo", 0.675, 0.6695, 0.0617], ["S", 0.3389, 0.3341, 0.0018], ["S", 0.3411, 0.335, 0.1225], ["Mo", 0.8398, 0.0007, 0.0624], ["S", 0.5074, 0.6677, 0.0026], ["S", 0.5074, 0.668, 0.1224], ["Mo", 0.6734, 0.1677, 0.062], ["S", 0.3398, 0.8352, 0.0024], ["S", 0.3399, 0.8349, 0.1227], ["Mo", 0.8414, 0.5007, 0.0611], ["S", 0.5063, 0.1666, 0.0016], ["S", 0.5071, 0.1684, 0.1223], ["Mo", 0.0066, 0.8349, 0.0623], ["S", 0.6738, 0.5014, 0.0012], ["S", 0.6744, 0.5014, 0.1201], ["Mo", 0.0062, 0.334, 0.0623], ["S", 0.6735, 0.0009, 0.0021], ["S", 0.6733, 0.0018, 0.1226], ["O", 0.4416, 0.2384, 0.5305], ["Mg", 0.1779, 0.3531, 0.7162], ["O", 0.2329, 0.5178, 0.5543], ["O", 0.9005, 0.2482, 0.4941], ["Nb", 0.0568, 0.5644, 0.3976], ["O", 0.7334, 0.2608, 0.7101], ["O", 0.0277, 0.6251, 0.7756], ["O", 0.2842, 0.8635, 0.7049], ["O", 0.9065, 0.5663, 0.3451], ["Nb", 0.0992, 0.1272, 0.6073], ["O", 0.9093, 0.3787, 0.4046], ["O", 0.5531, 0.8385, 0.4439], ["Mg", 0.5078, 0.3755, 0.4714], ["O", 0.6176, 0.7275, 0.5278], ["O", 0.0694, 0.231, 0.551], ["Nb", 0.4305, 0.5978, 0.5622], ["O", 0.4639, 0.4615, 0.5928], ["O", 0.0229, 0.1116, 0.3349], ["Mg", 0.8028, 0.8131, 0.5691], ["O", 0.3108, 0.8386, 0.8291], ["O", 0.16, 0.5893, 0.3192], ["O", 0.2244, 0.5524, 0.405], ["O", 0.1353, 0.9261, 0.7833], ["O", 0.4232, 0.7799, 0.5427], ["Nb", 0.1862, 0.2131, 0.3877], ["O", 0.863, 0.6803, 0.5426], ["Mg", 0.208, 0.4743, 0.4764], ["O", 0.665, 0.9936, 0.5933], ["Nb", 0.2638, 0.8039, 0.3181], ["O", 0.8369, 0.6664, 0.8228], ["O", 0.1182, 0.2791, 0.6463], ["O", 0.9294, 0.9752, 0.6111], ["O", 0.8087, 0.3734, 0.8116], ["O", 0.73, 0.6597, 0.6355], ["O", 0.933, 0.8311, 0.3558], ["O", 0.8381, 0.0889, 0.422], ["O", 0.8141, 0.9661, 0.5155], ["O", 0.128, 0.1958, 0.7654], ["O", 0.3636, 0.2492, 0.2543], ["O", 0.0304, 0.3925, 0.7347], ["O", 0.4184, 0.7642, 0.3155], ["Nb", 0.7494, 0.2269, 0.4449], ["O", 0.4155, 0.5151, 0.4877], ["Nb", 0.5086, 0.4032, 0.2831], ["O", 0.4857, 0.352, 0.6715], ["O", 0.2216, 0.8851, 0.2656], ["Nb", 0.278, 0.0462, 0.524], ["O", 0.6561, 0.5525, 0.4405], ["Nb", 0.3812, 0.7278, 0.6861], ["O", 0.9385, 0.6505, 0.4352], ["O", 0.8546, 0.2774, 0.6128], ["Mg", 0.5584, 0.921, 0.3691], ["O", 0.3706, 0.2745, 0.4146], ["O", 0.6344, 0.1222, 0.3874], ["O", 0.4291, 0.524, 0.2818], ["O", 0.7777, 0.3927, 0.4945], ["Mg", 0.0516, 0.3787, 0.5912], ["Nb", 0.5114, 0.2891, 0.6048], ["O", 0.0392, 0.0362, 0.429], ["O", 0.6201, 0.0809, 0.4964], ["O", 0.6555, 0.4578, 0.2351], ["Mg", 0.1147, 0.9127, 0.4054], ["O", 0.2421, 0.0759, 0.3553], ["O", 0.5269, 0.275, 0.3324], ["Nb", 0.8646, 0.9726, 0.3711], ["Nb", 0.9741, 0.1254, 0.487], ["O", 0.5736, 0.676, 0.8259], ["Nb", 0.9168, 0.5664, 0.5061], ["O", 0.5452, 0.9234, 0.6869], ["Nb", 0.88, 0.6143, 0.6229], ["O", 0.0499, 0.0491, 0.2411], ["Nb", 0.3286, 0.5621, 0.3354], ["O", 0.14, 0.288, 0.4467], ["O", 0.1183, 0.0276, 0.6831], ["O", 0.8236, 0.0866, 0.6938], ["O", 0.4716, 0.6078, 0.3847], ["O", 0.6924, 0.4175, 0.5944], ["O", 0.883, 0.5315, 0.6847], ["O", 0.2418, 0.6676, 0.6399], ["O", 0.7585, 0.7947, 0.4182], ["O", 0.4046, 0.9666, 0.3543], ["Mg", 0.2187, 0.061, 0.2769], ["O", 0.0936, 0.5805, 0.4768], ["Nb", 0.6894, 0.9349, 0.733], ["O", 0.4028, 0.7131, 0.8951], ["Nb", 0.715, 0.1476, 0.6489], ["Nb", 0.5702, 0.6778, 0.4479], ["O", 0.3626, 0.5194, 0.6965], ["O", 0.6051, 0.7364, 0.7206], ["O", 0.6642, 0.5576, 0.3325], ["Mg", 0.2172, 0.6983, 0.5648], ["O", 0.2281, 0.3596, 0.3415], ["Nb", 0.6121, 0.9272, 0.5276], ["O", 0.4984, 0.6892, 0.6289], ["Nb", 0.5397, 0.5461, 0.6723], ["Mg", 0.2255, 0.9366, 0.6446], ["O", 0.107, 0.04, 0.5251], ["Nb", 0.7035, 0.6843, 0.7828], ["Nb", 0.4543, 0.15, 0.3869], ["O", 0.5385, 0.1413, 0.6262], ["O", 0.9999, 0.556, 0.5731], ["O", 0.6247, 0.9512, 0.7944], ["O", 0.1552, 0.7713, 0.3794], ["Nb", 0.0541, 0.0148, 0.7484], ["Nb", 0.8869, 0.4203, 0.7434], ["O", 0.5833, 0.2625, 0.4397], ["O", 0.6335, 0.5324, 0.7376], ["O", 0.8463, 0.8909, 0.7609], ["Mg", 0.4545, 0.7753, 0.8214], ["O", 0.2776, 0.1224, 0.6053], ["O", 0.3255, 0.6902, 0.7566], ["O", 0.2955, 0.0116, 0.4536], ["O", 0.2545, 0.8945, 0.5627], ["O", 0.7166, 0.9302, 0.3312], ["O", 0.0308, 0.7808, 0.6328], ["Nb", 0.2042, 0.7907, 0.772], ["Nb", 0.7947, 0.6473, 0.3823], ["H", 0.869, 0.5064, 0.3154], ["H", 0.0165, 0.0847, 0.2698], ["H", 0.0536, 0.0988, 0.2097], ["H", 0.6471, 0.4245, 0.1998], ["H", 0.3618, 0.7577, 0.9151], ["H", 0.8464, 0.4295, 0.8422], ["H", 0.9157, 0.6557, 0.8094], ["H", 0.4565, 0.6902, 0.9189]]}, "structure_after_r2scan": {"lattice_angstrom": [[11.0, 0.0, 0.0], [-5.5, 9.526, 0.0], [0.0, 0.0, 25.76]], "sites_fractional": [["Mo", 0.243, 0.727, 0.068], ["S", 0.9101, 0.3933, 0.007], ["S", 0.9096, 0.3943, 0.1283], ["Mo", 0.4094, 0.0604, 0.0679], ["S", 0.0773, 0.7275, 0.0069], ["S", 0.0759, 0.7267, 0.1283], ["Mo", 0.2436, 0.2271, 0.0678], ["S", 0.9107, 0.8943, 0.0067], ["S", 0.9092, 0.8929, 0.128], ["Mo", 0.4096, 0.5603, 0.0677], ["S", 0.0767, 0.2272, 0.0072], ["S", 0.0765, 0.2266, 0.1283], ["Mo", 0.5766, 0.8941, 0.0678], ["S", 0.2423, 0.5599, 0.0074], ["S", 0.2433, 0.5604, 0.1286], ["Mo", 0.577, 0.3946, 0.0674], ["S", 0.2434, 0.0606, 0.0071], ["S", 0.2429, 0.0602, 0.1285], ["Mo", 0.7437, 0.7273, 0.067], ["S", 0.4098, 0.3938, 0.007], ["S", 0.4103, 0.3943, 0.1282], ["Mo", 0.9097, 0.06, 0.0676], ["S", 0.5762, 0.7272, 0.0071], ["S", 0.5772, 0.727, 0.1281], ["Mo", 0.7437, 0.2272, 0.0677], ["S", 0.4095, 0.8942, 0.0074], ["S", 0.4098, 0.8936, 0.1286], ["Mo", 0.9102, 0.5606, 0.0672], ["S", 0.5765, 0.227, 0.0072], ["S", 0.5769, 0.2273, 0.1281], ["Mo", 0.0766, 0.8938, 0.0677], ["S", 0.7435, 0.5604, 0.0064], ["S", 0.7447, 0.5623, 0.1275], ["Mo", 0.0763, 0.3937, 0.068], ["S", 0.7433, 0.0605, 0.007], ["S", 0.7435, 0.0604, 0.1284], ["O", 0.4213, 0.2208, 0.5293], ["Mg", 0.1601, 0.3349, 0.7134], ["O", 0.2094, 0.4966, 0.5521], ["O", 0.8806, 0.2342, 0.4922], ["Nb", 0.031, 0.543, 0.3928], ["O", 0.714, 0.2457, 0.7098], ["O", 0.0155, 0.6131, 0.7708], ["O", 0.2705, 0.8455, 0.702], ["O", 0.8848, 0.5523, 0.3404], ["Nb", 0.0781, 0.1058, 0.605], ["O", 0.8835, 0.3604, 0.4019], ["O", 0.5281, 0.8201, 0.442], ["Mg", 0.4873, 0.3599, 0.4707], ["O", 0.5952, 0.7086, 0.5263], ["O", 0.0431, 0.2092, 0.5495], ["Nb", 0.407, 0.5786, 0.5607], ["O", 0.4463, 0.4456, 0.5907], ["O", 0.9989, 0.1028, 0.3352], ["Mg", 0.78, 0.7915, 0.5677], ["O", 0.2922, 0.8134, 0.8291], ["O", 0.1359, 0.569, 0.3163], ["O", 0.1966, 0.5256, 0.4013], ["O", 0.1259, 0.9127, 0.7803], ["O", 0.4008, 0.7591, 0.5415], ["Nb", 0.165, 0.1957, 0.3873], ["O", 0.8443, 0.6624, 0.5401], ["Mg", 0.185, 0.4578, 0.474], ["O", 0.6419, 0.9752, 0.592], ["Nb", 0.2404, 0.7856, 0.3157], ["O", 0.8143, 0.6407, 0.8213], ["O", 0.1005, 0.2602, 0.6435], ["O", 0.9075, 0.9546, 0.6089], ["O", 0.8141, 0.3654, 0.8121], ["O", 0.7115, 0.6427, 0.6328], ["O", 0.9095, 0.8156, 0.3537], ["O", 0.8123, 0.0696, 0.4214], ["O", 0.791, 0.947, 0.5143], ["O", 0.1094, 0.1772, 0.7628], ["O", 0.3429, 0.2327, 0.2516], ["O", 0.0121, 0.3751, 0.7304], ["O", 0.3955, 0.7465, 0.3151], ["Nb", 0.7241, 0.2079, 0.4446], ["O", 0.3922, 0.4985, 0.4858], ["Nb", 0.481, 0.3879, 0.2823], ["O", 0.461, 0.333, 0.6697], ["O", 0.1994, 0.8679, 0.2634], ["Nb", 0.2587, 0.0296, 0.5219], ["O", 0.6332, 0.5357, 0.4378], ["Nb", 0.3657, 0.713, 0.6837], ["O", 0.9133, 0.6285, 0.4315], ["O", 0.8325, 0.2593, 0.6121], ["Mg", 0.534, 0.9033, 0.3677], ["O", 0.3435, 0.2524, 0.4175], ["O", 0.6085, 0.1038, 0.386], ["O", 0.4083, 0.5141, 0.2773], ["O", 0.7553, 0.3745, 0.4937], ["Mg", 0.0275, 0.3579, 0.589], ["Nb", 0.4913, 0.2708, 0.6036], ["O", 0.0151, 0.0164, 0.4281], ["O", 0.5983, 0.0624, 0.4949], ["O", 0.6284, 0.4272, 0.2348], ["Mg", 0.0898, 0.8928, 0.4034], ["O", 0.2154, 0.0559, 0.3548], ["O", 0.492, 0.2579, 0.3334], ["Nb", 0.8409, 0.9571, 0.3696], ["Nb", 0.9508, 0.1065, 0.4854], ["O", 0.5539, 0.6534, 0.8229], ["Nb", 0.8974, 0.5481, 0.5035], ["O", 0.531, 0.9077, 0.6863], ["Nb", 0.8606, 0.5949, 0.6207], ["O", 0.0356, 0.0441, 0.243], ["Nb", 0.3057, 0.544, 0.3332], ["O", 0.1133, 0.2702, 0.4447], ["O", 0.097, 0.0064, 0.6802], ["O", 0.8071, 0.0702, 0.6924], ["O", 0.4483, 0.5911, 0.3825], ["O", 0.6724, 0.3994, 0.5933], ["O", 0.8609, 0.514, 0.6834], ["O", 0.2263, 0.6495, 0.6372], ["O", 0.7359, 0.7778, 0.4166], ["O", 0.3803, 0.95, 0.3512], ["Mg", 0.2016, 0.0454, 0.2765], ["O", 0.0731, 0.565, 0.4732], ["Nb", 0.6766, 0.9177, 0.7314], ["O", 0.417, 0.7302, 0.8976], ["Nb", 0.6942, 0.1325, 0.6498], ["Nb", 0.5476, 0.6614, 0.4463], ["O", 0.3456, 0.5034, 0.6948], ["O", 0.5904, 0.7184, 0.718], ["O", 0.6401, 0.5406, 0.3302], ["Mg", 0.1951, 0.6795, 0.5627], ["O", 0.2265, 0.341, 0.3382], ["Nb", 0.591, 0.9084, 0.5271], ["O", 0.4831, 0.6744, 0.6272], ["Nb", 0.5222, 0.5302, 0.6703], ["Mg", 0.2066, 0.9174, 0.6425], ["O", 0.0875, 0.0243, 0.5235], ["Nb", 0.6851, 0.6642, 0.7803], ["Nb", 0.4291, 0.1298, 0.387], ["O", 0.5171, 0.1223, 0.6258], ["O", 0.9789, 0.5353, 0.5707], ["O", 0.6113, 0.9323, 0.7932], ["O", 0.1339, 0.7532, 0.3774], ["Nb", 0.0386, 0.9966, 0.7463], ["Nb", 0.8736, 0.4082, 0.7418], ["O", 0.5622, 0.247, 0.4389], ["O", 0.6163, 0.5121, 0.7351], ["O", 0.832, 0.8703, 0.7588], ["Mg", 0.4401, 0.7563, 0.8197], ["O", 0.2571, 0.1023, 0.6032], ["O", 0.3117, 0.6743, 0.7547], ["O", 0.2767, 0.9945, 0.4513], ["O", 0.2343, 0.8767, 0.5599], ["O", 0.693, 0.9139, 0.3296], ["O", 0.0139, 0.76, 0.6302], ["Nb", 0.1921, 0.7751, 0.7701], ["Nb", 0.7719, 0.631, 0.38], ["H", 0.842, 0.4905, 0.3112], ["H", 0.0021, 0.0766, 0.2731], ["H", 0.0539, 0.1074, 0.2141], ["H", 0.6037, 0.3544, 0.2092], ["H", 0.3713, 0.7784, 0.9117], ["H", 0.7644, 0.3964, 0.8341], ["H", 0.9007, 0.6427, 0.8097], ["H", 0.4763, 0.7243, 0.9239]]}, "definitions": "The barrier for holes is the channel's valence edge less the insulator's, and that for electrons is the insulator's conduction edge less the channel's. By our own rule, the glass's valence edge passes over one filled level for every 20 anions, which in oxides usually puts it 0.2 to 0.7 eV under the highest, and with nitrogen can put it further. Its conduction edge passes over up to as many empty levels that are spread over fewer than ten atoms.", "run_times": ["r²SCAN and HSE06 on the channel in our DFT code, 2 runs (3 to 12 atoms): 8 to 30 s each on 16 vCPUs (AMD EPYC, Intel Xeon).", "melt, quench and vibrations of the glass with PET-MAD, 6 runs (104 atoms): 2,151 to 2,569 s each on 4 vCPUs (AMD EPYC).", "r²SCAN relaxation of the glass in our DFT code, 6 runs (104 atoms): 253 to 961 s each on 16 vCPUs (AMD EPYC, Intel Xeon).", "levels of the glass in our DFT code, once with HSE06 and twice with dielectric-dependent PBE0, 6 runs (104 atoms): 271 to 392 s each on 16 vCPUs (AMD EPYC).", "melt and quench of the film with PET-MAD, 16 runs (125 atoms): 2,096 to 6,480 s each on 4 vCPUs (AMD EPYC).", "relaxation of the sheet on the film with PET-MAD and D3, 16 runs (161 atoms): 483 to 1,402 s each on 4 vCPUs (AMD EPYC).", "r²SCAN+rVV10 relaxation of the stack in our DFT code, 16 runs (161 atoms): 61 to 208 s each on 16 vCPUs (AMD EPYC, Intel Xeon)."]}